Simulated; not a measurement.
{"formula": "Pa2S5", "space_group": "C2/c", "property": "electric field gradients and quadrupole couplings", "method": {"name": "r²SCAN", "program": "dft", "known_error": "In our tests on 74 crystals, 83 quadrupole couplings of various elements lay typically 10% from the measured ones, and within 25% four times in five, though small ones can be far off."}, "notes": ["The gradients are for atoms at rest. Vzz is the tensor's principal value of largest size. A coupling is the size of eQVzz/h, for the isotope's tabulated quadrupole moment Q (Stone, IAEA, INDC(NDS)-0833, 2021). A site's number counts its element's sites in the structure's order.", "Spin–orbit coupling is left out, which can move the gradients at and beside Pa. In our tests it moved some heavy elements' by next to nothing, and Bi's in Bi₂Se₃ by over half.", "The remaining notes are on the crystal's structure and ground state.", "Few compounds of Pa have been made, so a missing competing phase is likelier than usual.", "With spin–orbit coupling a gap in r²SCAN is usually too narrow, so it needn't be nearer the real one than the gap without."], "structure": {"cell": {"a": 14.452, "b": 6.212, "c": 6.915, "beta": 96.65}, "sites": [["Pa", "8f", 0.1135, 0.2225, 0.0907], ["S", "4e", 0, 0.9226, 0.25], ["S", "8f", 0.0873, 0.384, 0.4281], ["S", "8f", 0.2194, 0.0823, 0.8219]], "relaxed_in": "r²SCAN", "starting_structure": "a calculated one from the Alexandria database"}, "values": {"sites": {"Pa": {"Vzz_1e21_V_per_m2": null}, "S1": {"Vzz_1e21_V_per_m2": 1.51, "asymmetry": 0.13, "Vzz_axis": "at 80° to its shortest bond (to Pa)", "isotope": "33S", "quadrupole_coupling_size_MHz": 2.54, "highest_NQR_line_MHz": 1.27}, "S2": {"Vzz_1e21_V_per_m2": 2.3, "asymmetry": 0.66, "Vzz_axis": "at 88° to its shortest bond (to Pa)", "isotope": "33S", "quadrupole_coupling_size_MHz": 3.86, "highest_NQR_line_MHz": 2.07}, "S3": {"Vzz_1e21_V_per_m2": 1.9, "asymmetry": 0.71, "Vzz_axis": "at 88° to its shortest bond (to Pa)", "isotope": "33S", "quadrupole_coupling_size_MHz": 3.19, "highest_NQR_line_MHz": 1.72}}}, "ground_state": {"method": "r²SCAN", "program": "dft", "energy_above_hull_meV_per_atom": 0, "magnetic_order": "none"}, "notes_on_the_results": {"notes": ["In 10²¹ V/m², Vzz comes out as −17.0 (asymmetry 0.45) at Pa. That isn't given as a value, since the f shell may be partly filled, and this calculation can't be relied on for which of its orbitals are filled.", "By Löwdin's projections, S1's p orbital along the axis of Vzz holds 1.46 electrons, and the two across it 1.48 each on average; S2's p orbital along the axis of Vzz holds 1.44 electrons, and the two across it 1.47 each on average; S3's p orbital along the axis of Vzz holds 1.42 electrons, and the two across it 1.48 each on average. These counts move charge from anions to cations, so they compare only between sites with like neighbours, and to about 0.03 electron. In our tests an imbalance of under 0.2 electron followed the gradient poorly.", "The remaining notes are on the crystal's structure and ground state.", "At its size, the gap in r²SCAN is typically 20 to 40% too narrow, by our tests, and can be under half the real one."]}, "run_times": {"this_property": ["r²SCAN single point with electric field gradients (14 atoms, 144 k-points): 43 s on 16 vCPUs (Intel Xeon).", "r²SCAN single point (14 atoms, 144 k-points): 15 s on 16 vCPUs (AMD EPYC).", "Together these used 15 vCPU-minutes."]}}